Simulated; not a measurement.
{"formula": "CrUOSe2", "space_group": "C2/m", "property": "plasma frequency and Fermi velocity", "method": {"name": "r²SCAN", "program": "The DFT code and BoltzTraP2 26.3.1", "known_error": "In our tests on 28 metals, its plasma frequencies missed the measured ones by 13% in the median and were mostly too high, most of all in the magnets Fe and FeSn, at 1.7 and 2.6 times the measured."}, "notes": ["BoltzTraP2 interpolated the bands from 814 irreducible k-points. The sums over the Fermi surface are at 300 K, without spin–orbit coupling. The plasma frequency is Drude's, unscreened. All electrons are taken to have one mean free path λ, which isn't calculated. Correlations that make electrons heavier are left out.", "In reality an actinide's 5f bands are much changed by spin–orbit coupling and by correlation, which are left out, so these figures are only a rough guide wherever those bands reach the Fermi level.", "These are the figures of the magnetic order that is given, and can change much with that order.", "The remaining notes are on the crystal's structure and ground state.", "A partly filled 5f shell has several states in r²SCAN, and a calculation can end in one that is up to 0.1 eV per atom above the lowest, with another gap and another ranking of the magnetic orders.", "The ground state's moments on uranium are the spins alone, without the orbital moments that spin–orbit coupling brings. The real moments on uranium, and their order, may be quite different, or they may vanish.", "r²SCAN puts the filled 5f levels of uranium too high and the empty ones too low, which can close a gap, and then makes its magnetic order unreliable.", "Without a U, r²SCAN can turn an insulating sulfide or selenide with moments into a metal, as r²SCAN did GaV₄S₈ in our tests, though most such metals had no gap in HSE06 either.", "r²SCAN can give a metal moments that are too large, or that the real one lacks, and can choose the wrong order.", "r²SCAN puts the magnetic metals Cr, Fe and Co too low in energy beside many of their compounds, so this crystal's energy above the hull may be too high."], "values": {"plasma_frequency_eV": 1.31, "rms_fermi_velocity_1e5_m_per_s": 1.3, "resistivity_times_mean_free_path_1e-16_ohm_m2": 48.4, "lowest_plasma_frequency_eV": 0.66, "highest_plasma_frequency_eV": 1.74, "resistivity_times_mean_free_path_along_best_axis_1e-16_ohm_m2": 32.4, "resistivity_times_mean_free_path_along_worst_axis_1e-16_ohm_m2": 137, "spin_polarisation_of_current_percent": 100}, "structure": {"cell": {"a": 11.521, "b": 3.829, "c": 8.345, "beta": 91.51}, "sites": [["Cr", "2a", 0, 0, 0], ["Cr", "2d", 0, 0.5, 0.5], ["U", "4i", 0.2296, 0, 0.3019], ["O", "4i", 0.331, 0, 0.5589], ["Se", "4i", 0.0515, 0, 0.7035], ["Se", "4i", 0.3565, 0, 0.9624]], "relaxed_in": "r²SCAN", "starting_structure": "a guess, made by putting other elements into another crystal's structure, and relaxing or resizing it with learned potentials"}, "ground_state": {"method": "r²SCAN", "program": "dft", "energy_above_hull_meV_per_atom": 21, "magnetic_order": "ferromagnetic"}, "notes_on_the_results": {"notes": ["The plasma frequency is 1.74 eV normal to the ab plane, 1.31 along b and 0.66 along a, with a root mean square of 1.31.", "The resistivity times λ is 32.4 × 10⁻¹⁶ Ω m² along b, 42.1 normal to the ab plane and 137 along a, with a harmonic mean of 48.4.", "The mean plasma frequency is 1.31 eV for the majority spin and 0.00 eV for the minority spin, which add in squares. In these sums the two spins have 0.71 and 0.00 states per eV and atom. With one relaxation time, the current's spin polarisation is 100%, in favour of the majority spin."]}, "run_times": {"this_property": ["r²SCAN single point with band energies, 6 runs (10 atoms, 640 k-points, spin-polarised): from 2.0 min (bands at 112 k-points) to 4.6 min (bands at 320 k-points) on 16 vCPUs (Intel Xeon), summing to 20 min.", "BoltzTraP2, band interpolation and Boltzmann transport, 3 runs (10 atoms, 9 bands): from 4 s (112 irreducible k-points) to 7 s (814 irreducible k-points) on 4 vCPUs (Intel Xeon), summing to 16 s.", "Together these used 5.3 vCPU-hours."]}}